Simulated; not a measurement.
{"formula": "FeNi3Zn2", "space_group": "P4/mmm", "property": "plasma frequency and Fermi velocity", "method": {"name": "r²SCAN", "program": "The DFT code and BoltzTraP2 26.3.1", "known_error": "In our tests on 28 metals, its plasma frequencies missed the measured ones by 13% in the median and were mostly too high, most of all in the magnets Fe and FeSn, at 1.7 and 2.6 times the measured."}, "notes": ["BoltzTraP2 interpolated the bands from 392 irreducible k-points. The sums over the Fermi surface are at 300 K, without spin–orbit coupling. The plasma frequency is Drude's, unscreened. All electrons are taken to have one mean free path λ, which isn't calculated. Correlations that make electrons heavier are left out.", "These are the figures of the magnetic order that is given, and can change much with that order.", "The remaining notes are on the crystal's structure and ground state.", "r²SCAN puts the magnetic metals Cr, Fe and Co too low in energy beside many of their compounds, so one that has been made can seem unstable, most of all where that element is among its competing phases.", "r²SCAN can give a metal moments that are too large, or that the real one lacks, and can choose the wrong order."], "caution": "The crystal's structure or ground state is in some doubt; see the notes after the results.", "structure": {"cell": {"a": 2.629, "c": 9.979}, "sites": [["Fe", "1a", 0, 0, 0], ["Ni", "1d", 0.5, 0.5, 0.5], ["Ni", "2h", 0.5, 0.5, 0.164], ["Zn", "2g", 0, 0, 0.334]], "relaxed_in": "r²SCAN", "starting_structure": "a calculated one from the Alexandria database"}, "values": {"plasma_frequency_eV": 4.8, "rms_fermi_velocity_1e5_m_per_s": 4.31, "resistivity_times_mean_free_path_1e-16_ohm_m2": 10.6, "lowest_plasma_frequency_eV": 4.51, "highest_plasma_frequency_eV": 4.94, "resistivity_times_mean_free_path_along_best_axis_1e-16_ohm_m2": 9.26, "resistivity_times_mean_free_path_along_worst_axis_1e-16_ohm_m2": 15.2}, "ground_state": {"method": "r²SCAN", "program": "dft", "energy_above_hull_meV_per_atom": 23, "magnetic_order": "antiferromagnetic", "kind_of_order_is_decided_in_this_method": false}, "notes_on_the_results": {"notes": ["The plasma frequency is 4.94 eV in the ab plane and 4.51 along c, with a root mean square of 4.80. On their own k-mesh, these sums have 0.55 states per eV and atom at the Fermi level.", "The resistivity times λ is 9.26 × 10⁻¹⁶ Ω m² in the ab plane and 15.2 along c, with a harmonic mean of 10.6.", "The remaining notes are on the crystal's structure and ground state.", "The magnetic order is undecided, since the lowest states are too close to rank with confidence."]}, "run_times": {"this_property": ["r²SCAN single point with band energies, 5 runs (12 atoms, 676 k-points, spin-polarised): from 20 s (bands at 84 k-points) to 45 s (bands at 320 k-points) on 16 vCPUs (AMD EPYC), summing to 2.9 min.", "BoltzTraP2, band interpolation and Boltzmann transport, 3 runs (12 atoms, 28 bands): from 13 s (84 irreducible k-points) to 14 s (392 irreducible k-points) on 4 vCPUs (AMD EPYC), summing to 41 s.", "Together these used 50 vCPU-minutes."]}}